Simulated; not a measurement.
{"film": "amorphous In–Ga–Zn oxide (In:Ga:Zn = 2:3:1)", "defect": "an oxygen vacancy", "method": "Plane-wave PAW DFT in VASP 6.6.1, with the potentials In_d, Ga_d_GW, Zn, O and H, at 450 eV, in a periodic amorphous cell of about 72 metal atoms, made self-consistent at the one k-point (¼, ¼, ¼). Each run begins with a rough one in PBEsol, which in a charged cell gives a BRMIX warning, as it starts from neutral atoms. Every run is a single point at a structure that r²SCAN relaxed in our DFT code, in a cell that a learned potential had quenched. A defect's structure is a minimum from a search about one site. It needn't be the lowest there, nor its charge the stable one. The cell has one defect for about 100 O, and a uniform background cancels any charge. Its O are matched to the perfect film's by the least movement, which also names any vacant site, and a distance from the defect is from the nearest of that site and its H. r²SCAN and LAK are meta-GGAs, and HSE06 is a screened hybrid. A hyperfine coupling, as ESR or ENDOR sees it, is between the cell's one unpaired electron and a nucleus, with the atoms at rest, scalar relativity and no spin–orbit coupling. It has an isotropic (Fermi contact) part and a dipolar one, and its principal values include both. The core's polarisation is included for O, and left out for the metals. The nuclear g-factors are 5.586 for ¹H, −0.758 for ¹⁷O, 1.231 for ¹¹⁵In, 1.344 for ⁶⁹Ga and 0.350 for ⁶⁷Zn, from PySCF's table. An atom's spin is that within its own sphere, so the atoms' spins add up to less than one, and H's small sphere holds only about 37% of a neutral H atom's. The spread is the share of the atoms over which the spin lies, by the participation ratio of their spins' sizes. The pattern's standard deviation is that in field of all the ESR lines together, resolved splittings included, from the couplings of all the cell's In, Ga and H, taken as those isotopes, over all directions, at a g of 2 and in a much greater field. It isn't one line's width, and where one nucleus gives most of it, ESR may see separate lines. In, Ga and Zn count as bonded to O within 2.65, 2.35 and 2.5 Å, and to H within 2.45, 2.2 and 2.25, and H to O within 1.3. Sites with no such form, which can be most of them, give no value. Two sites that lead to one form count once, and a quantity is over those that have it in all its methods.", "film's_making": "The film is modelled by 8 cubic, periodic and stoichiometric cells of 174 atoms, with no surface and no hydrogen of their own. A learned potential cooled each from a melt, at 10 K/ps from 1,900 to 700 K, at no pressure. r²SCAN relaxed the cells to zero pressure, though a cube keeps a shear stress of about 1 GPa, and aged them: it put a vacancy (neutral, and +2) or a proton at each O, or a hydride beside each metal atom, relaxed, undid that and relaxed again, and kept any form that was over 0.04 eV lower with no O–O or metal–metal bond. A wider search can still find lower ones. A sputtered or ALD film isn't made so, and its structure may differ.", "known_errors": "Such a form is almost never the stable one, and many sites have none. Of about 2,100, 99% lay over the mean of the two neighbouring charges in HSE06, and a neutral H atom by 1.7 to 3.2 eV. In eight small radicals in r²SCAN, each element's largest principal values were on average within 3% of those of PySCF with all electrons. In another, whose spin lies in a p orbital of O, r²SCAN's isotropic part there was 50% too large, and HSE06's 4%. At a Zn with spin in its d shell, the core's term that is left out can exceed the isotropic coupling. In six defects' cells in r²SCAN, four k-points moved the largest isotropic coupling by at most 3%, though in three the gap closed, so a larger cell, which wasn't tried, might not hold the electron so. LAK's and HSE06's values are at r²SCAN's structure, and would differ at their own. No second code has repeated a film.", "lab_check": "Against the largest principal values at ten nuclei, of interstitial Zn in ZnSe, H in CaF₂, muonium in MgO and the radicals ZnH, GaO and InO, HSE06's median miss was 5%, with eight within 30%, which passes our bars of 15% and three quarters. r²SCAN's was 5%, and LAK's 6%. But the only Ga and In among them, in GaO and InO, were 46 and 68% too small in HSE06, 30 and 44% in r²SCAN, and 10 and 12% in LAK. We found no measured coupling of a vacancy, or in a film.", "summary_of": "Hyperfine couplings", "density_g/cm³": 5.81, "cells": 8, "the standard deviation of the whole ESR pattern at charge +1, in mT": {"values": 28, "how_many_of_those_are_of_a_form_that": {"is shallow in r²SCAN, and may ionise in a larger cell": 9, "relaxes to another structure in HSE06": 1, "lies over another that a wider search found at its site": 4}, "mean": {"r²SCAN": 217.7, "LAK": 220.3, "HSE06": 231.6}, "standard_deviation": {"r²SCAN": 195.7, "LAK": 204.6, "HSE06": 212.5}, "least": {"r²SCAN": 11.5, "LAK": 9.0, "HSE06": 9.3}, "most": {"r²SCAN": 684.0, "LAK": 709.8, "HSE06": 720.9}}, "¹¹⁵In's isotropic coupling at the metal with the most spin at charge +1, in MHz": {"values": 9, "how_many_of_those_are_of_a_form_that": {"is shallow in r²SCAN, and may ionise in a larger cell": 4, "lies over another that a wider search found at its site": 1}, "mean": {"r²SCAN": 4418, "LAK": 4546, "HSE06": 4755}, "standard_deviation": {"r²SCAN": 1731, "LAK": 1849, "HSE06": 1876}, "least": {"r²SCAN": 2129, "LAK": 2060, "HSE06": 2281}, "most": {"r²SCAN": 6663, "LAK": 6915, "HSE06": 7023}}, "⁶⁹Ga's isotropic coupling at the metal with the most spin at charge +1, in MHz": {"values": 18, "how_many_of_those_are_of_a_form_that": {"is shallow in r²SCAN, and may ionise in a larger cell": 5, "lies over another that a wider search found at its site": 3}, "mean": {"r²SCAN": 1831, "LAK": 1906, "HSE06": 1866}, "standard_deviation": {"r²SCAN": 616, "LAK": 664, "HSE06": 652}, "least": {"r²SCAN": 820, "LAK": 815, "HSE06": 818}, "most": {"r²SCAN": 2655, "LAK": 2835, "HSE06": 2811}}}